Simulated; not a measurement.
{"formula": "HfZrTiNi2Pd2As4", "space_group": "Pm", "property": "Seebeck coefficient against doping and temperature", "of": {"carriers": "electrons"}, "method": {"name": "Boltzmann equation at a constant relaxation time, on HSE06's bands with spin–orbit coupling, as our own script fitted them to its levels and r²SCAN's", "program": "The DFT code and BoltzTraP2 26.3.1", "known_error": "In our tests on five undoped semimetals at 300 K, it had the wrong sign in two, and missed the measured coefficients by 8 to 79 μV/K, while it gave another, Fe₂VAl, a false gap of about 1 eV. In later tests with the DFT code on ScAs and WSi₂, whose bands overlap by over 1 eV, it had the right signs, and missed their small coefficients by up to 7 μV/K. Our only test on a doped crystal whose bands overlap by over 0.1 eV in r²SCAN was Cu₃SbSe₄, which is really a semiconductor, and there it missed measured coefficients by up to 370 μV/K."}, "notes": ["BoltzTraP2 interpolated the bands from 673 k-points that symmetry leaves distinct, and misses further points near the edges by about 2 meV.", "Each mass is that of one parabolic band with as many electrons and the same conductivity or Seebeck coefficient. Those are of the electrons alone, and count the undoped crystal's own among them.", "The values without an axis are for grains of all orientations side by side. In so low a symmetry the axes are the conductivity's principal ones, which are found anew at each doping and temperature.", "While one sign of carrier conducts, the coefficient depends on how the relaxation time changes with energy, and not on its length. The second set of values has scattering in proportion to the density of states, which in doped crystals missed measurements by more, nearly always falling short, and sometimes had the wrong sign. Among undoped semimetals it had the measured sign in CoSi, NbP, NbAs, TaAs and ScAs, but on r²SCAN's bands not in Fe₂VAl.", "Doping only moves the Fermi level in the static crystal's bands, which is crude at 10²¹ per cm³. Phonon drag and polarons are left out, and whether the crystal can be so doped or so heated isn't calculated."], "caution": "Some of these results are doubtful; see the notes after them.", "structure": {"cell": {"a": 6.445, "b": 3.823, "c": 7.367, "beta": 90.64}, "sites": [["Hf", "1a", 0, 0, 0], ["Zr", "1b", 0.0741, 0.5, 0.612], ["Ti", "1b", 0.564, 0.5, 0.486], ["Ni", "1a", 0.9203, 0, 0.3598], ["Ni", "1b", 0.1615, 0.5, 0.2495], ["Pd", "1a", 0.3844, 0, 0.7423], ["Pd", "1b", 0.6837, 0.5, 0.8789], ["As", "1a", 0.2993, 0, 0.3977], ["As", "1a", 0.7797, 0, 0.6605], ["As", "1b", 0.2896, 0.5, 0.9504], ["As", "1b", 0.7788, 0.5, 0.2063]], "relaxed_in": "r²SCAN", "starting_structure": "a calculated one from the Open Quantum Materials Database"}, "values": {"net_doping_per_cm3": [1e+18, 1e+19, 1e+20, 1e+21], "seebeck_coefficient_microvolt_per_K": {"300 K": [0, -1, -10, -35], "600 K": [-4, -5, -16, -60], "900 K": [-8, -8, -17, -64]}, "seebeck_coefficient_with_scattering_by_density_of_states_microvolt_per_K": {"300 K": [5, 5, 3, 7], "600 K": [-2, -2, -3, 10], "900 K": [2, 2, 2, 13]}, "seebeck_coefficient_by_axis_microvolt_per_K": {"best conducting": {"300 K": [8, 7, 1, -40], "600 K": [20, 19, 9, -46], "900 K": [29, 28, 20, -38]}, "second": {"300 K": [-10, -11, -22, -29], "600 K": [-36, -38, -48, -69], "900 K": [-55, -55, -62, -81]}, "third": {"300 K": [-7, -8, -17, -35], "600 K": [-16, -17, -29, -70], "900 K": [-32, -33, -41, -85]}}, "conductivity_over_relaxation_time_1e18_per_ohm_m_s": {"300 K": [16, 16, 17, 34], "600 K": [19, 19, 19, 32], "900 K": [23, 23, 23, 31]}, "conductivity_over_relaxation_time_by_axis_1e18_per_ohm_m_s": {"best conducting": {"300 K": [26, 26, 25, 42], "600 K": [30, 29, 29, 39], "900 K": [35, 35, 35, 39]}, "second": {"300 K": [15, 15, 16, 41], "600 K": [18, 18, 19, 38], "900 K": [21, 21, 22, 35]}, "third": {"300 K": [8.1, 8.1, 8.4, 19], "600 K": [9.8, 9.8, 10, 18], "900 K": [12, 12, 12, 18]}}, "undoped_seebeck_coefficient_microvolt_per_K": {"300 K": 0, "600 K": -4, "900 K": -7}, "undoped_seebeck_coefficient_with_scattering_by_density_of_states_microvolt_per_K": {"300 K": 5, "600 K": -2, "900 K": 2}, "undoped_seebeck_coefficient_by_axis_microvolt_per_K": {"best conducting": {"300 K": 8, "600 K": 20, "900 K": 29}, "second": {"300 K": -10, "600 K": -36, "900 K": -55}, "third": {"300 K": -6, "600 K": -16, "900 K": -32}}, "undoped_conductivity_over_relaxation_time_1e18_per_ohm_m_s": {"300 K": 16, "600 K": 19, "900 K": 23}, "undoped_conductivity_over_relaxation_time_by_axis_1e18_per_ohm_m_s": {"best conducting": {"300 K": 26, "600 K": 30, "900 K": 35}, "second": {"300 K": 15, "600 K": 18, "900 K": 21}, "third": {"300 K": 8.1, "600 K": 9.8, "900 K": 12}}, "undoped_carriers_of_each_sign_per_cm3": {"300 K": 1.5e+20, "600 K": 2.1e+20, "900 K": 3.3e+20}, "fermi_level_above_the_conduction_band_bottom_eV": {"300 K": [0.15, 0.15, 0.17, 0.34], "600 K": [0.15, 0.15, 0.17, 0.32], "900 K": [0.14, 0.15, 0.16, 0.29]}, "conductivity_mass_in_electron_masses": {"300 K": [0.51, 0.51, 0.55, 0.83], "600 K": [0.61, 0.62, 0.64, 0.93], "900 K": [0.81, 0.81, 0.83, 1.1]}, "seebeck_mass_in_electron_masses": {"300 K": [0.74, 0.75, 0.81, 1.2], "600 K": [0.89, 0.9, 0.94, 1.3], "900 K": [1.1, 1.1, 1.1, 1.3]}, "highest_power_factor_over_relaxation_time_1e10_W_per_m_K2_s": {"300 K": 4.1, "600 K": 12, "900 K": 12}, "doping_at_that_power_factor_per_cm3": {"300 K": 9e+20, "600 K": 1e+21, "900 K": 1e+21}, "seebeck_coefficient_at_that_power_factor_microvolt_per_K": {"300 K": -36, "600 K": -60, "900 K": -64}, "overlap_of_these_bands_eV": 0.28}, "ground_state": {"method": "r²SCAN", "program": "dft", "energy_above_hull_meV_per_atom": 7, "magnetic_order": "none"}, "notes_on_the_results": {"notes": ["The bands are r²SCAN's, corrected by a fit to HSE06's own levels at 54 k-points. Near the edges the fit misses a point that is left out of it by about 13 meV, on average.", "The bands have an overlap of 0.28 eV, against an overlap of 0.20 eV in r²SCAN with spin–orbit coupling. A narrow gap or an overlap can change much with the method, and these results with it. HSE06 was made self-consistent on a thin k-mesh, which can widen a narrow gap by about 0.05 eV.", "Within 0.3 eV of their bottom, the conduction bands have minima at a point near k = (0.08, 0, −0.48) (2 valleys, in one spin–orbit branch) and at a point near k = (0.12, 0, −0.46) (2 valleys, in one spin–orbit branch, 0.03 eV higher). Here k is in the reciprocal axes of the conventional cell. Valleys with a barrier of under 15 meV between them count as one. Where the coupling parts the spins, a valley that is named for a point may lie beside it.", "If the real crystal has a gap, even HSE06 may leave it too narrow or closed, since the structure was relaxed without one, which can move the bonds that set it.", "The undoped crystal's own electrons and holes change the coefficient by 10 μV/K or more up to 10²⁰ per cm³ at 300 K, up to 10²¹ at 600 K and up to 10²¹ at 900 K, and the second set's often at heavier doping and lower temperature too. Those values hang on the overlap, and on giving electrons and holes the same relaxation time.", "The undoped values hang on the overlap, and the coefficient above all on the assumption that electrons and holes have the same relaxation time. At 900 K the two sets disagree even in its sign, so the bands alone don't settle it.", "The highest power factor is sought among the dopings of 10¹⁷ to 10²¹ per cm³ that give the coefficient the carriers' own sign, and leave the Fermi level within 0.5 eV of the overlap. At 600 and 900 K it is still rising at one of those limits. At 300, 600 and 900 K its coefficient is under 100 μV/K in size, so the carriers' own conduction of heat would leave a poor thermoelectric."]}, "run_times": {"this_property": ["r²SCAN+SOC single point with band energies, 15 runs (11 atoms, 288 k-points): from 87 s (bands at 4 k-points) to 4.2 min (bands at 64 k-points) on 16 vCPUs (Intel Xeon), summing to 36 min.", "Gaussian-process model of a hybrid's correction to the bands, 4 runs: 3 to 5 s each on 4 vCPUs, summing to 18 s.", "HSE06+SOC single point with band energies, 6 runs (11 atoms, 30 k-points, light settings): from 91 s to 5.0 min (both of those: bands at 6 k-points) on 32 vCPUs, summing to 18 min.", "BoltzTraP2, band interpolation and Boltzmann transport (11 atoms, 18 bands, 673 irreducible k-points): 32 s on 4 vCPUs (Intel Xeon).", "BoltzTraP2, band interpolation and search for valleys (11 atoms, 18 bands, 673 irreducible k-points): 22 s on 4 vCPUs (Intel Xeon).", "Together these used 20 vCPU-hours."]}}